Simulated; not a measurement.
{"formula": "Li3Ni(PO4)2", "space_group": "C2/m", "property": "Bader charges", "method": {"name": "r²SCAN+U (U = 2.4 eV on Ni), with Bader's analysis of the density", "program": "our DFT code", "known_error": "In our tests on over 100 crystals, our DFT code's and VASP's mean charges of an element differed by 0.01 e in the median, and by about 0.3 e at most, in perchlorates, where our DFT code's match a calculation with all the electrons."}, "notes": ["Sites are numbered by element in the order of the structure's list, and are given only where an element's atoms differ by 0.05 e or more.", "A Bader charge is not an oxidation state: in a salt it's usually smaller, and in an alloy it also counts how the atoms share the space.", "Our own script averages the atoms' charges, and gives any maximum of the density on a bond between two like atoms of a non-metal or metalloid to those atoms.", "Electrons between the atoms, as in an electride, count as an atom's unless the density has a maximum there.", "The remaining notes are on the crystal's structure and ground state.", "r²SCAN+U can choose the wrong magnetic order, or give one to a crystal that really has none."], "caution": "The crystal's structure or ground state is in some doubt; see the notes after the results.", "values": {"mean_charges_e": {"Li": 0.91, "Ni": 1.51, "P": 3.87, "O": -1.5}, "charges_of_unlike_sites_e": {"O1": -1.46, "O2": -1.51, "O3": -1.51}, "mean_basin_volumes_Å3": {"Li": 3.1, "Ni": 8.1, "P": 2.8, "O": 13.7}}, "structure": {"cell": {"a": 8.039, "b": 5.364, "c": 6.163, "beta": 90.02}, "sites": [["Li", "2a", 0, 0, 0], ["Li", "4i", 0.3236, 0, 0.765], ["Ni", "2c", 0, 0, 0.5], ["P", "4i", 0.3531, 0, 0.2623], ["O", "4i", 0.2425, 0, 0.4658], ["O", "4i", 0.2489, 0, 0.0578], ["O", "8j", 0.0305, 0.2683, 0.7348]], "relaxed_in": "r²SCAN+U (U = 2.4 eV on Ni)", "starting_structure": "a calculated one from the Alexandria database"}, "ground_state": {"method": "r²SCAN+U", "program": "our DFT code", "energy_above_hull_meV_per_atom": 75, "magnetic_order": "ferromagnetic"}, "notes_on_the_results": {"notes": ["The remaining notes are on the crystal's structure and ground state.", "The ground state's Fermi level lies about 0.5 eV below a gap of about 3.1 eV, with 1 hole between them for every 14 atoms.", "The crystal comes out as a metal with its U, which suits insulators: a U favours moments, and an order of charges or orbitals that would open a gap can be missed."]}, "run_times": {"this_property": ["Our DFT code, r²SCAN+U single point with Bader charges (14 atoms, 648 k-points, spin-polarised): 1.7 min on 16 vCPUs (Intel Xeon)."]}}